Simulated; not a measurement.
{"step": "cod* → cyclo[CCH2CH2CHCHCH2CH2CH]* + H*", "abbreviations": {"cod": "1,5-cyclooctadiene, C8H12"}, "face": "Ir(211)", "about": "Part of a network of reactions for the thermal atomic layer deposition of Ir on itself. The slab was cut from the crystal at rev-vdW-DF2's lattice (a = 3.859 Å), and is 8.5 Å thick, with its lowest 50% of atoms held. It has (111) terraces three atoms wide, between (100) steps. In rev-vdW-DF2's tests of this slab with Cl, CO and an adatom, a finer k-mesh than the energies' moved an energy of adsorption by up to 0.008 eV (0.4%), a wider cell (where the site was the same) by 0.009 eV (0.5%), and more held layers by 0.02 eV (1.2%), where the percentages are of those energies' mean size.", "method": "Plane-wave PAW DFT in our DFT code. rev-vdW-DF2 made the structures and vibrations, from starts that learned potentials proposed, and r²SCAN+rVV10, optB88-vdW and RPBE are single points on those structures. optB88-vdW is close kin to rev-vdW-DF2, so their agreement shows little, and RPBE has no dispersion, so it binds large fragments too weakly. A star marks what is adsorbed. Each fragment is alone in its cell on a clean face, where a film that grows is crowded and rough. Energies are electronic, with no zero-point energy unless they say so. The slab is Ir72, with its lowest 36 atoms held, in a cell of 1.09 nm² by 25 Å, with a dipole correction. Its k-mesh is 2×2 shifted for structures and 3×3 shifted for energies, which are extrapolated from a Gaussian smearing of 0.2 eV. Each energy had a search for lower electronic states. rev-vdW-DF2's also tested for a magnet, and the other methods have spin only where it found one. Wavenumbers are with the slab held still, so by the reduced mass the stretch of a bond to one of its atoms is too low, by up to about half where that atom is much the lighter. Reactants and products are each at their lowest found, and apart, from runs that aren't among those timed here. Free molecules and solids were relaxed in rev-vdW-DF2 too, in cells and meshes of their own, and each method has one cutoff for them and the slab. Atoms count as bonded within 1.22 times the sum of their covalent radii plus 0.1 Å, and hollows of different stacking aren't told apart.", "search": "The learned potential PET-MAD began 18 scans and 40 guesses with the bonds half made, and refined the lowest, which it also tried at 24 other places. Another learned potential climbed from 32 copies of the lowest tops. DFT tried 3 of the lowest paths, and a lower one may exist. Moves between sites and conformers are taken to be faster than the step. One calculator jumped between all these structures, which is the likely cause of any warning on its trajectory's energy.", "known_errors": ["Against 15 barriers of small molecules on Ru, Rh, Ir and NiAl, derived from measurements (three are those of functionals that match molecular beams, one of them RPBE), the mean absolute error was 0.41 eV (46% of the mean size) in rev-vdW-DF2, 0.50 (55%) in r²SCAN+rVV10, 0.35 (39%) in optB88-vdW and 0.16 (18%) in RPBE. On average rev-vdW-DF2 put the 7 from the gas 0.56 eV (77%) too low, the 5 splittings on the surface 0.29 eV (31%) too low and the 3 recombinations 0.28 eV (22%) too high. In rev-vdW-DF2, 29 differences between them of over 0.2 eV (0.87 on average) were 58% off, and 86% had the right sign. So rev-vdW-DF2 missed our pass mark (0.2 eV and 25%, with differences under 50% off and 85% right in sign). RPBE met it. Trends between faces are barely tested. No measured case had a halogen, a precursor or a large ligand, or was on Mo or a silicide.", "A random 162 steps were searched again on PET-MAD alone, about three times as hard and from another seed. In rev-vdW-DF2 its top was over 0.1 eV lower (about 14% of a typical barrier) in 24, and that much higher in 11. Only 10 of the lower ones were converged saddles that lead to the products, and those were at most 0.5 eV lower.", "As a test of the program alone, VASP made r²SCAN+rVV10 single points on the same structures for 1099 steps of smaller fragments without spin. Its barriers differed from our DFT code's by a mean 0.004 eV (0.6% of their mean size), and by at most 0.03."], "outcome": "The top is a saddle that was converged on DFT's forces, with a negative curvature along its mode. DFT relaxations from its two sides gave the structures before and after it. Those could stop at 0.05 eV/Å, so either may be a shelf and no true minimum.", "top_above_the_reactants_eV": {"rev-vdW-DF2": 0.41, "r²SCAN+rVV10": 0.38, "optB88-vdW": 0.58, "RPBE": 0.65, "range": "0.27 eV, 53% of their mean size (0.20 eV without RPBE)"}, "top_above_the_free_molecule_eV": {"rev-vdW-DF2": -2.85, "r²SCAN+rVV10": -3.4, "optB88-vdW": -2.58, "RPBE": -0.85, "range": "2.55 eV, 105% of their mean size (0.82 eV without RPBE)", "signs": "agree"}, "reaction_energy_eV": {"rev-vdW-DF2": -0.42, "r²SCAN+rVV10": -0.59, "optB88-vdW": -0.26, "RPBE": -0.3, "range": "0.33 eV, 84% of their mean size (0.33 eV without RPBE)", "signs": "agree"}, "rates": {"about": "By transition-state theory, at kT/h over the highest in free energy of the top and the two sides, with no tunnelling, diffusion or count of equivalent paths. Where two fragments meet, a constant is per site, and is to be multiplied by both coverages. The adsorbate's atoms vibrate harmonically on a rigid slab, with imaginary modes and those under 50 cm⁻¹ raised to that, which understates the entropy of what is loosely bound.", "°C": [200, 300, 400], "forward": {"rev-vdW-DF2_zero_point_change_to_the_top_eV": -0.17, "rev-vdW-DF2_prefactor_over_the_top_at_300_°C_per_s": "1.8e+12", "log10_rate_constant_per_s": {"rev-vdW-DF2": [9.7, 10.2, 10.5], "r²SCAN+rVV10": [10.0, 10.5, 10.8], "optB88-vdW": [7.8, 8.7, 9.2], "RPBE": [7.2, 8.1, 8.8], "range": [2.8, 2.4, 2.0], "range_without_RPBE": [2.2, 1.8, 1.6]}}, "backward": {"rev-vdW-DF2_zero_point_change_to_the_top_eV": 0.0, "rev-vdW-DF2_prefactor_over_the_top_at_300_°C_per_s": "3.4e+12", "log10_rate_constant_per_s": {"rev-vdW-DF2": [3.6, 5.1, 6.3], "r²SCAN+rVV10": [2.2, 4.0, 5.3], "optB88-vdW": [3.5, 5.1, 6.2], "RPBE": [2.4, 4.1, 5.4], "range": [1.4, 1.1, 1.0], "range_without_RPBE": [1.4, 1.1, 1.0]}}, "from_the_gas": {"about": "Of an ideal gas that is trapped at every collision, and then either leaves or takes this step, on 15 sites a nm².", "collisions_per_site_and_s_at_10_Pa": [7800.0, 7100.0, 6500.0], "log10_chance_per_collision": {"rev-vdW-DF2": [0.0, 0.0, 0.0], "r²SCAN+rVV10": [0.0, 0.0, 0.0], "optB88-vdW": [0.0, 0.0, 0.0], "RPBE": [0.0, 0.0, 0.0], "range": [0.0, 0.0, 0.0], "range_without_RPBE": [0.0, 0.0, 0.0]}}}, "in_rev-vdW-DF2": {"apart": {"cod*": "C to 1 Ir (×4)", "cyclo[CCH2CH2CHCHCH2CH2CH]*": "C to 2 Ir (×2); C to 1 Ir (×2); H to 1 Ir", "H*": "H to 2 Ir"}, "along_the_path": {"before": {"eV_against_the_top_on_the_structures_mesh": -0.12, "parting_C13–H14_Å": 1.17, "bonded": "C to 2 Ir (×2); C to 1 Ir (×2); H to 1 Ir"}, "top": {"eV_against_the_top_on_the_structures_mesh": 0.0, "parting_C13–H14_Å": 1.49, "bonded": "C to 2 Ir (×2); C to 1 Ir (×2); H to 1 Ir"}, "after": {"eV_against_the_top_on_the_structures_mesh": -0.38, "parting_C13–H14_Å": 2.73, "bonded": "C to 2 Ir (×2); C to 1 Ir (×2); H to 2 Ir"}}, "at_the_top": {"bonds_to_the_slab_Å": {"C1–Ir(s)": [2.19, 2.46], "C3–Ir(s)": [2.14], "C11–Ir(s)": [2.12], "C13–Ir(s)": [2.13, 2.2], "H14–Ir(s)": [1.66]}, "own_bonds_Å": {"C1–H2": 1.15, "C1–C3": 1.45, "C3–C5": 1.51, "C5–C8": 1.54, "C8–C11": 1.53, "C11–C13": 1.49, "C13–C15": 1.53, "C1–C18": 1.52, "C15–C18": 1.54}, "bader_charge_e": -0.2, "bader_charges_e": {"C1": -0.17, "C3": -0.08, "C5": 0.05, "C8": 0.05, "C11": -0.09, "C13": -0.19, "C15": 0.04, "C18": 0.06}, "work_function_eV": {"clean": 5.53, "with_it": 4.37}, "d_band_centre_of_the_bonded_atoms_when_clean_eV": -2.0, "largest_move_of_a_slab_atom_Å": 0.12, "wavenumbers_cm-1": "648i 92 112 149 189 205 259 262 298 339 408 457 484 534 567 634 654 690 760 766 819 845 862 906 938 964 977 991 1023 1046 1081 1093 1119 1177 1182 1193 1206 1260 1280 1282 1300 1316 1331 1381 1404 1407 1423 1443 1948 2427 2879 2882 2894 2906 2921 2934 2940 2968 2990 3001", "structure_Å": "C1 0.00 0.00 1.93; H2 1.09 -0.35 1.87; C3 -0.12 1.44 1.83; H4 0.80 1.94 1.49; C5 -0.96 2.36 2.69; H6 -0.40 2.54 3.64; H7 -0.97 3.33 2.16; C8 -2.40 1.97 3.04; H9 -2.41 1.27 3.90; H10 -2.92 2.88 3.40; C11 -3.24 1.35 1.92; H12 -4.29 1.28 2.25; C13 -2.71 0.05 1.40; H14 -3.94 -0.64 0.96; C15 -2.27 -1.07 2.34; H16 -3.00 -1.20 3.16; H17 -2.26 -2.02 1.76; C18 -0.85 -0.83 2.88; H19 -0.88 -0.31 3.86; H20 -0.36 -1.80 3.06; Ir(s) -1.09 0.60 0.12; Ir(s) 1.06 -1.16 0.04; Ir(s) -3.24 2.37 0.06; Ir(s) -3.55 -0.24 -0.61"}}, "notes": ["No barrier was sought between the gas and its adsorbed state."], "run_times": ["a search for a fragment's poses with the learned potential PET-MAD (92 atoms): 566 s on 16 vCPUs (AMD EPYC).", "a search for a step's saddles with the learned potential PET-MAD (92 atoms): 1,231 s on 16 vCPUs (AMD EPYC).", "rev-vdW-DF2 search for a saddle and its ends in our DFT code, with the learned potential PET-MAD choosing the steps, 2 runs (92 atoms): 764 to 1,005 s each on 16 vCPUs (AMD EPYC, Intel Xeon).", "rev-vdW-DF2 relaxation of a slab in our DFT code (72 atoms): 37 s on 16 vCPUs (AMD EPYC).", "rev-vdW-DF2 single point on a slab in our DFT code, with a search for lower electronic states, 3 runs (72 to 92 atoms): 23 to 350 s each on 16 vCPUs (AMD EPYC).", "r²SCAN+rVV10 single point on a slab in our DFT code, with a search for lower electronic states, 2 runs (72 to 92 atoms): 120 to 300 s each on 16 vCPUs (AMD EPYC).", "optB88-vdW single point on a slab in our DFT code, with a search for lower electronic states, 2 runs (72 to 92 atoms): 48 to 57 s each on 16 vCPUs (AMD EPYC).", "RPBE single point on a slab in our DFT code, with a search for lower electronic states, 2 runs (72 to 92 atoms): 37 to 47 s each on 16 vCPUs (AMD EPYC).", "searches for saddles and their ends with a learned potential, and not DFT (92 atoms): 49 s on one shared H100.", "rev-vdW-DF2 force constants of an adsorbate by finite differences in our DFT code, 4 runs (92 atoms): 593 to 2,176 s each on 16 vCPUs (AMD EPYC, Intel Xeon)."]}